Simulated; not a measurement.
{"formula": "Bi16O25", "space_group": "I-42m", "property": "lattice thermal conductivity", "of": {"temperature_K": 300}, "method": {"name": "harmonic phonons by finite displacements in r²SCAN", "program": "Our DFT code for the forces and phonopy 4.13 for the interpolation, with our own scripts for the force constants and sums", "known_error": "In our tests of r²SCAN, 11 of 136 crystals with a measured structure had an imaginary mode, and in 7 crystals whose lowest mode was at 20i to 73i cm⁻¹, VASP's lay within 9 cm⁻¹ of it."}, "notes": ["The vibrations are calculated without spin–orbit coupling, which can shift them with such heavy atoms.", "The remaining notes are on the crystal's structure and ground state.", "Where the moments lie on non-metals, the gap in r²SCAN can be far narrower than a hybrid functional's.", "r²SCAN can choose the wrong magnetic order, or give one to a crystal that really has none."], "caution": "Some of these results are doubtful; see the notes after them.", "structure": {"cell": {"a": 11.036, "c": 11.213}, "sites": [["Bi", "8i", 0.124, 0.124, 0.3741], ["Bi", "8i", 0.1313, 0.1313, 0.8849], ["Bi", "16j", 0.1287, 0.371, 0.6296], ["O", "2a", 0, 0, 0], ["O", "8f", 0.2968, 0, 0], ["O", "8g", 0.3009, 0, 0.5], ["O", "8i", 0.2444, 0.2444, 0.2941], ["O", "8i", 0.2465, 0.2465, 0.5483], ["O", "16j", 0.0017, 0.1992, 0.7547]], "relaxed_in": "r²SCAN", "starting_structure": "a calculated one from the Materials Project"}, "values": {"conductivity_W_per_m_K": null}, "ground_state": {"method": "r²SCAN", "program": "our DFT code", "energy_above_hull_meV_per_atom": 45, "magnetic_order": "ferromagnetic"}, "notes_on_the_results": {"notes": ["No conductivity was calculated, since the Boltzmann equation needs every phonon to be real.", "With so small a gap the electrons are smeared by 0.15 eV, as a metal's are, which can put some of them across it.", "There are imaginary modes at 4 of the 4 wavevectors that were calculated. The lowest calculated mode is 367i cm⁻¹ at Γ. It has 98% of its kinetic energy on O, and moves the atoms mostly perpendicular to c. O moves furthest. So the crystal, as calculated, would distort at 0 K.", "In a magnet with a gap, an imaginary mode of over half the spectrum's highest frequency may mean that the electrons' calculated state is itself unstable, or nearly so, to another order of charges or orbitals. Its size may then be far off, and it needn't show that the real crystal distorts.", "The remaining notes are on the crystal's structure and ground state.", "The ground state's band edges weren't searched for again with spin–orbit coupling, so its gap with that may be too wide."]}, "run_times": {"this_property": ["Our DFT code, r²SCAN single point, 155 runs (spin-polarised): from 59 s (41 atoms, 4×4×4 k-mesh) to 13 min (82 atoms, 32 k-points) on 16 vCPUs, summing to 14 h.", "phonopy, phonon spectrum and thermal properties from given force constants (41 atoms): 4 s on 4 vCPUs (AMD EPYC).", "phonopy, phonon density of states from given force constants (41 atoms): 2 s on 4 vCPUs (AMD EPYC).", "Together these used 223 vCPU-hours."]}}